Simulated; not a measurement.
{"formula": "NaCaRh4Ge4", "space_group": "P4/mmm", "property": "plasma frequency and Fermi velocity", "method": {"name": "r²SCAN", "program": "The DFT code and BoltzTraP2 26.3.1", "known_error": "In our tests on 28 metals, its plasma frequencies missed the measured ones by 13% in the median and were mostly too high, most of all in the magnets Fe and FeSn, at 1.7 and 2.6 times the measured."}, "notes": ["BoltzTraP2 interpolated the bands from 288 irreducible k-points. The sums over the Fermi surface are at 300 K, without spin–orbit coupling. The plasma frequency is Drude's, unscreened. All electrons are taken to have one mean free path λ, which isn't calculated. Correlations that make electrons heavier are left out."], "values": {"plasma_frequency_eV": 4.21, "rms_fermi_velocity_1e5_m_per_s": 6.22, "resistivity_times_mean_free_path_1e-16_ohm_m2": 17.9, "lowest_plasma_frequency_eV": 3.86, "highest_plasma_frequency_eV": 4.82, "resistivity_times_mean_free_path_along_best_axis_1e-16_ohm_m2": 14.8, "resistivity_times_mean_free_path_along_worst_axis_1e-16_ohm_m2": 20.0}, "structure": {"cell": {"a": 4.133, "c": 10.393}, "sites": [["Na", "1a", 0, 0, 0], ["Ca", "1d", 0.5, 0.5, 0.5], ["Rh", "4i", 0, 0.5, 0.2511], ["Ge", "2g", 0, 0, 0.3728], ["Ge", "2h", 0.5, 0.5, 0.1267]], "relaxed_in": "r²SCAN", "starting_structure": "a calculated one, made by putting other elements into a structure from the Materials Project or the Crystallography Open Database and relaxing it with the learned potential PET-OMat"}, "ground_state": {"method": "r²SCAN", "program": "dft", "energy_above_hull_meV_per_atom": 3, "magnetic_order": "none"}, "notes_on_the_results": {"notes": ["The plasma frequency is 3.86 eV in the ab plane and 4.82 along c, with a root mean square of 4.21. On their own k-mesh, these sums have 0.31 states per eV and atom at the Fermi level.", "The resistivity times λ is 20.0 × 10⁻¹⁶ Ω m² in the ab plane and 14.8 along c, with a harmonic mean of 17.9."]}, "run_times": {"this_property": ["r²SCAN single point with band energies (10 atoms, 256 k-points, bands at 50 k-points): 28 s on 4 vCPUs (Intel Xeon).", "r²SCAN single point with band energies, 4 runs (10 atoms, 256 k-points): from 11 s (bands at 126 k-points) to 48 s (bands at 320 k-points) on 16 vCPUs (Intel Xeon), summing to 89 s.", "BoltzTraP2, band interpolation and Boltzmann transport, 3 runs (10 atoms): from 5 s (7 bands, 50 irreducible k-points) to 8 s (8 bands, 126 irreducible k-points) on 4 vCPUs (AMD EPYC), summing to 20 s.", "Together these used 27 vCPU-minutes."]}}